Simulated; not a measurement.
{"formula": "Ti3GaC", "space_group": "Cmmm", "property": "relaxed structure and formation energy", "method": {"name": "r²SCAN", "program": "dft", "known_error": "On alloys and other crystals with few anions or none in our tests, it missed measured formation enthalpies by 0.05 eV per atom and volumes by 1.5% on average. Its competing phases and elements may have used any of our builds. Put on one zero, their energies agreed within 0.13 meV per atom in nine of ten, but about one magnetic run in fifty ended in another state."}, "notes": ["A learned potential took the relaxation's first steps, and DFT finished it. No distortion of lower symmetry was looked for, except any that an order of spins or orbitals brings, so the crystal may be unstable against one.", "The hull is built from a list of measured and predicted phases of these elements, in the same method. Most of those were relaxed by a learned potential and then loosely by DFT, which in a few left the potential's cell as it was.", "In our tests the cohesive energies of 22 transition metals missed by 0.4 eV per atom on average, and a compound carries its elements' errors in proportion.", "The states at the Fermi level are averaged over about 0.1 eV.", "A label such as Ti1 counts that element's sites, in the structure's order.", "The formation energy is relative to ω-Ti (lower in r²SCAN than its usual form), α-Ga and graphite.", "r²SCAN can give a metal moments that are too large, or that the real one lacks, and can choose the wrong order."], "values": {"formation_energy_eV_per_atom": -0.675, "energy_above_hull_meV_per_atom": 83, "cohesive_energy_eV_per_atom": 5.58, "band_gap_eV": 0.0, "states_at_fermi_level_per_eV_per_atom": 0.53, "unenhanced_sommerfeld_coefficient_mJ_per_K2_per_mol_of_atoms": 1.25, "density_g_per_cm3": 5.21, "volume_Å3_per_atom": 14.36, "magnetic_order": "antiferromagnetic", "kind_of_order_is_decided_in_this_method": true, "net_moment_μB_per_formula_unit": 0.0, "dimensions_of_bonding": 3, "is_polar": false, "nearest_neighbours_Å": {"Ti–C": 2.05, "Ti–Ga": 2.88}, "neighbours": {"Ti1": "2 C at 2.09 Å (180° apart), 8 Ti (2 at 2.88, 4 at 2.92 and 2 at 3.04 Å) and 4 Ga at 2.88 Å", "Ti2": "2 C at 2.10 Å (93° apart), 8 Ti (2 at 2.88, 4 at 2.94 and 2 at 3.04 Å) and 4 Ga at 2.98 Å", "Ti3": "2 C at 2.05 Å (179° apart), 3 Ga (2 at 2.88 and 1 at 2.92 Å) and 9 Ti (4 at 2.92, 4 at 2.94 and 1 at 3.08 Å)", "Ga": "11 Ti (6 at 2.88, 1 at 2.92 and 4 at 2.98 Å) and 1 Ga at 3.23 Å", "C": "6 Ti (2 at 2.05, 2 at 2.09 and 2 at 2.10 Å) [CTi₆ octahedron, angles 87 to 93°]"}, "lowest_mixture_of_other_formulas": [{"formula": "Ti5Ga3", "space_group": "I4/mcm", "share_of_atoms": 0.457, "formation_energy_eV_per_atom": -0.507, "structure_is_from": "the Materials Project"}, {"formula": "Ti3C2", "space_group": "Fddd", "share_of_atoms": 0.429, "formation_energy_eV_per_atom": -0.903, "structure_is_from": "Alexandria"}, {"formula": "Ti2GaC", "space_group": "P6_3/mmc", "share_of_atoms": 0.114, "formation_energy_eV_per_atom": -0.852, "structure_is_from": "the Materials Project"}], "energy_above_that_mixture_meV_per_atom": 42}, "structure": {"cell": {"a": 5.76, "b": 12.153, "c": 4.104}, "sites": [["Ti", "4e", 0.25, 0.25, 0], ["Ti", "4g", 0.25, 0, 0], ["Ti", "4j", 0, 0.1265, 0.5], ["Ga", "4j", 0, 0.3671, 0.5], ["C", "4i", 0, 0.1254, 0]], "relaxed_in": "r²SCAN", "before_relaxation": {"source": "a calculated one from the Alexandria database", "space_group": "Cmmm", "cell": {"a": 5.822, "b": 12.124, "c": 4.12}, "sites": [["Ti", "4e", 0.25, 0.25, 0], ["Ti", "4g", 0.2473, 0, 0], ["Ti", "4j", 0, 0.1269, 0.5], ["Ga", "4j", 0, 0.3691, 0.5], ["C", "4i", 0, 0.1256, 0]]}}, "notes_on_the_results": {"notes": ["The crystal lies 83 meV per atom above another structure of this formula, one from OQMD in space group Cmcm. That structure has a formation energy of −0.757 eV per atom and 14.1 Å³ per atom, and is listed with 10 atoms in its primitive cell. On its own mesh of k-points, that structure's gap is zero in r²SCAN."]}, "run_times": {"relaxation_and_ground_state": ["The learned potential PET-MAD, first guess at the structure, which DFT may not use (10 atoms): 18 s on 4 vCPUs (AMD EPYC).", "r²SCAN single point, 7 runs (10 atoms): from 7 s (240 k-points, light settings) to 29 s (240 k-points, spin-polarised, light settings) on 4 vCPUs (AMD EPYC), summing to 1.8 min.", "r²SCAN single point, 15 runs (spin-polarised): from 11 s (20 atoms, 120 k-points, light settings) to 38 s (20 atoms, 288 k-points) on 16 vCPUs, summing to 5.5 min.", "r²SCAN relaxation, 4 runs (spin-polarised): from 16 s (10 atoms, 280 k-points, 5 steps) to 60 s (20 atoms, 288 k-points, 4 steps) on 16 vCPUs (AMD EPYC), summing to 2.8 min.", "r²SCAN single point with band energies (20 atoms, 288 k-points, bands at 227 k-points, spin-polarised): 90 s on 16 vCPUs (AMD EPYC).", "Together these used 2.7 vCPU-hours."]}}